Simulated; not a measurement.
{"formula": "ZrMnAs", "space_group": "P-62m", "property": "orbital make-up of the electronic states", "method": {"name": "r²SCAN, with Löwdin's projections of the states", "program": "our DFT code", "known_error": "In our tests on 61 crystals, our DFT code and VASP agreed within 0.05 eV on a centre and 1 point on a share nine times in ten, but another choice of orbitals often changes a share by 10 to 60% of itself, and typically moves a centre by 0.1 eV, or by 0.3 for an early metal's d and 0.7 for a metal's p."}, "notes": ["Our DFT code projects the states on free atoms' orbitals, made orthogonal by Löwdin's method, and our own script averages over energy, so counts and shares are approximate.", "A shell's centre is the mean energy of the middle 80% of its filled states, over all its element's atoms, and its marks are the means around their 10% and 90% points. Its count includes its share of the bonds, so a formally empty shell has one too.", "Energies are from the Fermi level, and states are counted down to −12 eV, or −17 for Zr 4d, As 4s and As 4p. A shell may have gaps between its marks, so its centre is a mean and needn't be a level. Weight in a distant band can pull a mark far out, and the centre too.", "Densities of states are of both spins, and are converged to about 5%, except beside narrow peaks and in dips. Those at the Fermi level are averaged over about 0.1 eV, so beside a steep edge they take in its tail.", "The rest of the states lies in shells that aren't named, such as most elements' outer s, or in no orbital, as between the atoms. Most metals' empty p shells aren't projected on, so their neighbours' counts and shares take in part of that weight.", "The remaining notes are on the crystal's structure and ground state.", "A non-collinear magnetic order, of which none was calculated, may be lower.", "r²SCAN can give a metal moments that are too large, or that the real one lacks, and can choose the wrong order.", "r²SCAN's large moments on Mn made several metals' volumes over 5% too large in our tests."], "caution": "The crystal's structure or ground state is in some doubt; see the notes after the results.", "values": {"filled_shells": {"Zr 4d": {"electrons_per_atom": 3.3, "centre_eV": -2.6, "lower_mark_eV": -7.1, "upper_mark_eV": -0.5}, "Mn 3d": {"electrons_per_atom": 5.7, "centre_eV": -2.69, "lower_mark_eV": -4.7, "upper_mark_eV": -0.9}, "As 4s": {"electrons_per_atom": 1.5, "centre_eV": -12.45, "lower_mark_eV": -13.0, "upper_mark_eV": -10.4}, "As 4p": {"electrons_per_atom": 3.8, "centre_eV": -4.67, "lower_mark_eV": -6.3, "upper_mark_eV": -2.4}}, "states_at_the_fermi_level_per_eV_per_atom": 0.5, "mean_states_per_eV_per_atom_in_ranges_from_the_fermi_level": {"−1.5 to 0 eV": 0.62, "−0.3 to 0 eV": 0.52, "0 to 0.3 eV": 0.53, "0 to 1.5 eV": 0.62}, "shares_at_the_fermi_level_percent": {"Zr 4d": 46, "Mn 3d": 39, "As 4p": 5, "As 4s": 1, "the rest": 9}, "states_at_the_fermi_level_per_eV_per_atom_of_its_element": {"Zr 4d": 0.7, "Mn 3d": 0.6, "As 4s": 0.008, "As 4p": 0.071}}, "structure": {"cell": {"a": 6.815, "c": 3.741}, "sites": [["Zr", "3f", 0.4073, 0, 0], ["Mn", "3g", 0.7533, 0, 0.5], ["As", "1a", 0, 0, 0], ["As", "2d", "1/3", "2/3", 0.5]], "relaxed_in": "r²SCAN", "starting_structure": "a calculated one from the Alexandria database"}, "ground_state": {"method": "r²SCAN", "program": "our DFT code", "energy_above_hull_meV_per_atom": 26, "magnetic_order": "antiferromagnetic"}, "notes_on_the_results": {"notes": ["Within 1.5 eV of the Fermi level the density of states, per eV and atom and averaged over about 0.1 eV, is highest (1.09) at −1.45 eV. It stays above half of that from −1.88 to −0.98 eV, which reaches beyond those 1.5 eV. Within 1.5 eV of the Fermi level it is lowest (0.41) at −0.55 eV.", "The remaining notes are on the crystal's structure and ground state.", "In its magnetic order, a distortion strains the crystal by up to 0.3% and shifts atoms by up to 0.02 Å, which is averaged out in the structure that is given."]}, "run_times": {"this_property": ["Our DFT code, r²SCAN single point with density of states (18 atoms, 180 k-points, 1,080-point k-mesh for the density of states, spin-polarised): 2.0 min on 16 vCPUs (AMD EPYC)."]}}